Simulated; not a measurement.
{"formula": "ZrB2", "space_group": "P6/mmm", "property": "relaxed structure and ground state", "method": {"name": "BEEF-vdW", "program": "VASP 6.6.1", "in_general": "The crystal is relaxed with density functional theory in VASP, a plane-wave PAW code, using BEEF-vdW, a nonlocal van der Waals functional that was trained on molecules, solids and surfaces, with spin. DFT starts from a learned potential's guess (PET-MAD or PET-OMat) where that lies near the starting structure, and from the starting structure too where the guess goes far. A few collinear magnetic orders are tried wherever a moment survives, and the relaxation keeps the starting symmetry unless such an order lowers it. All this is at 0 K, for perfectly ordered crystals, without zero-point energy, spin–orbit coupling or a Hubbard U. VASP gives the energies, forces and stresses, and our own optimiser moves the atoms and the cell, with the stress corrected for the finite cutoff."}, "values": {"volume_Å3_per_atom": 10.28, "density_g_per_cm3": 6.07, "formation_energy_eV_per_atom": -1.021, "band_gap_eV": 0.0, "magnetic_order": "none"}, "structure": {"cell": {"a": 3.171, "c": 3.544}, "sites": [["Zr", "1a", 0, 0, 0], ["B", "2d", "1/3", "2/3", 0.5]], "relaxed_in": "BEEF-vdW", "starting_structure": "a measured one from the Crystallography Open Database", "before_relaxation": {"space_group": "P6/mmm", "cell": {"a": 3.165, "c": 3.52}, "sites": [["Zr", "1a", 0, 0, 0], ["B", "2d", "1/3", "2/3", 0.5]]}}, "measured": ["Measured at an unlisted temperature: a = 3.165 Å and c = 3.520 Å (Inorganic Materials (USSR) 8, 669, 1972; COD 1510856). The relaxed volume is 1.1% larger."], "notes_on_the_results": {"notes": ["Relaxed ZrB₂: space group P6/mmm, 3 atoms in the primitive cell, 10.28 Å³ per atom, 6.07 g/cm³", "Neighbours: Zr has 12 B at 2.55 Å and 8 Zr (6 at 3.17 and 2 at 3.54 Å). B has 3 B at 1.83 Å and 6 Zr at 2.55 Å.", "Formation energy: −1.021 eV per atom, from hcp Zr (space group P6_3/mmc) and α-rhombohedral B (space group R-3m).", "Magnetism: no moments. No lower state came from starting with parallel spins.", "Band gap (BEEF-vdW): none, so it is a metal. Its electrons could fill whole bands, but these overlap the next by at least 1.35 eV. The density of states at the Fermi level, averaged over about 0.1 eV, is 0.09 per eV per atom."]}, "run_times": {"this_calculation": ["VASP, BEEF-vdW single point, 3 runs (3 atoms, light settings): from 14 s (900 k-points) to 28 s (900 k-points, spin-polarised) on 16 vCPUs, summing to 58 s.", "The learned potential PET-OMat, finite-difference Hessian to precondition DFT's relaxation, 2 runs (3 atoms): 11 s each on 4 vCPUs (AMD EPYC).", "VASP, BEEF-vdW relaxation, 2 runs (3 atoms): 47 s (648 k-points, 4 steps) and 64 s (4,335 k-points, 3 steps) on 16 vCPUs.", "VASP, BEEF-vdW single point with band energies (3 atoms, 1,584 k-points, bands at 288 k-points): 64 s on 16 vCPUs (AMD EPYC).", "Together these used 64 vCPU-minutes."]}}